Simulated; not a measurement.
{"formula": "Ti12CoIn3", "space_group": "P4/mmm", "property": "magnetic ground state among collinear orders", "method": {"name": "r²SCAN", "program": "dft", "known_error": "On metals of V to Ni other than oxides and halides in our tests, it told rightly whether a magnet has a net moment or is an antiferromagnet in 82 of 96, made strong magnets' net moments 14% too large on average, and gave moments to 13 of 22 that have no magnetic order. Its competing phases and elements may have used any of our builds. Put on one zero, their energies agreed within 0.13 meV per atom in nine of ten, but about one magnetic run in fifty ended in another state."}, "notes": ["The moments are spins alone, and a site's is that within a sphere whose radius is about 0.4 of its atom's shortest bond.", "A label such as Ti1 counts that element's sites, in the structure's order.", "The polarisation is averaged over about 0.1 eV.", "Moments that are too large can reverse the polarisation's sign, as they do in iron.", "r²SCAN puts the magnetic metals Cr, Fe and Co too low in energy beside many of their compounds, so one that has been made can seem unstable, most of all where that element is among its competing phases.", "In our tests r²SCAN made most magnetic metals' net moments too large, a few by over half. A weak moment can be several times too large, and even a large one may not be real."], "caution": "Some of these results are doubtful; see the notes after them.", "values": {"magnetic_order": "ferrimagnetic", "kind_of_order_is_decided_in_this_method": true, "net_moment_μB_per_formula_unit": 15.55, "magnetisation_T": 0.63, "site_moments_μB": {"Ti1": 1.1, "Ti2": 1.31, "Ti3": 1.3, "Ti4": 0.87, "Ti5": 1.17, "Co": -1.49, "In1": -0.07, "In2": -0.07}, "spin_polarisation_at_fermi_level_percent": 12, "list_of_orders": [{"order": "the ground state's order (spins opposed in none of the Ti1–Ti4 pairs at 2.70 Å, all of the Co–Ti4 pairs at 2.70 Å, none of the Ti3–Ti4 pairs at 2.92 Å and none of the Ti3–Ti5 pairs at 2.97 Å)", "energy_meV_per_magnetic_atom": -14.3}, {"order": "spins opposed in all of the Ti1–Ti4 pairs at 2.70 Å, all of the Co–Ti4 pairs at 2.70 Å, none of the Ti3–Ti4 pairs at 2.92 Å and none of the Ti3–Ti5 pairs at 2.97 Å", "energy_meV_per_magnetic_atom": -7.0}, {"order": "parallel spins", "energy_meV_per_magnetic_atom": 0}]}, "structure": {"cell": {"a": 4.328, "c": 15.274}, "sites": [["Ti", "1a", 0, 0, 0], ["Ti", "1b", 0, 0, 0.5], ["Ti", "2g", 0, 0, 0.2337], ["Ti", "4i", 0, 0.5, 0.1058], ["Ti", "4i", 0, 0.5, 0.3673], ["Co", "1c", 0.5, 0.5, 0], ["In", "1d", 0.5, 0.5, 0.5], ["In", "2h", 0.5, 0.5, 0.2367]], "relaxed_in": "r²SCAN", "starting_structure": "a calculated one from the Alexandria database"}, "ground_state": {"method": "r²SCAN", "program": "dft", "energy_above_hull_meV_per_atom": 52}, "notes_on_the_results": {"notes": ["By their coarse meshes of k-points, the list's energies can be several meV off.", "Spins are opposed in all of the Co–Ti4 pairs at 2.70 Å and in none of the Ti1–Ti4 pairs at 2.70 Å.", "This is the lowest state found from 76 collinear starts. The list's distances and energies, per Ti or Co atom, are from rougher runs with fewer k-points, on one structure close to the final one. With the two compared states relaxed and with the full k-points, this state lies 18.6 meV per Ti or Co atom below the state that parallel spins led to. Some spins of a parallel start turned over by themselves, so there is no relaxed parallel state to compare with. The list leaves out further states, from +1.0 up."]}}